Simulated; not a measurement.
{"formula": "TlAc2PuO8", "space_group": "P2/m", "property": "relaxed structure and formation energy", "method": {"name": "r²SCAN", "program": "dft", "known_error": "On compounds of Pa to Cm in our tests, with or without rVV10, it missed over 50 measured formation enthalpies by 0.07 to 0.08 eV per atom and 147 volumes by 2.2% on average."}, "notes": ["A learned potential took the relaxation's first steps, and DFT finished it. No distortion of lower symmetry was looked for, except any that an order of spins or orbitals brings, so the crystal may be unstable against one.", "The values with spin–orbit coupling rest on a further run, with no atom moved and the spins started along c. All the others leave it out. With Pa to Cm we haven't tested the coupling's effect on the formation energy against measurement, and it can differ much between functionals and between programs.", "The hull is built from a list of measured and predicted phases of these elements, in the same method. Most of those were relaxed by a learned potential and then loosely by DFT, which in a few left the potential's cell as it was.", "In our tests the cohesive energies of Th to Cm missed by up to 1 eV per atom.", "Without spin–orbit coupling, which lowers free atoms of Tl, Pb, Bi and Po, the cohesive energy is too high.", "The density takes Pu's mass number as 244.", "A label such as O1 counts that element's sites, in the structure's order.", "The formation energy is relative to hcp Tl, fcc Ac, distorted δ-Pu (not its usual form, antiferromagnetic in r²SCAN, unlike the real metal) and O₂ molecules.", "Our list of phases has no other structure of this formula, so none was compared.", "A partly filled 5f shell has several states in r²SCAN, and a calculation can end in one that is up to 0.1 eV per atom above the lowest, with another gap and another ranking of the magnetic orders.", "The moments on plutonium are the spins alone, without the orbital moment, which opposes the spin and is usually as large or larger. The real moments on plutonium, and their order, may be quite different, or they may vanish.", "Actinium and plutonium have no stable isotopes, so this crystal is radioactive.", "Its gap is called direct or indirect in the zone of the magnetic cell, which is twice as large as the crystal's primitive cell and folds its bands. r²SCAN puts the filled 5f levels of plutonium too high and the empty ones too low, so the real gap may be much wider than r²SCAN's, as it was by 1.5 to 2 eV in our tests of three dioxides.", "With spin–orbit coupling a gap in r²SCAN is usually too narrow, so it needn't be nearer the real one than the gap without.", "r²SCAN can choose the wrong magnetic order, or give one to a crystal that really has none."], "caution": "Some of these results are doubtful; see the notes after them.", "structure": {"cell": {"a": 4.371, "b": 8.07, "c": 5.542, "beta": 98.35}, "sites": [["Tl", "1a", 0, 0, 0], ["Ac", "2l", 0.5, 0.2583, 0.5], ["Pu", "1b", 0, 0.5, 0], ["O", "2m", 0.3643, 0, 0.2546], ["O", "2n", 0.3985, 0.5, 0.2112], ["O", "4o", 0.0735, 0.3057, 0.7733]], "relaxed_in": "r²SCAN", "before_relaxation": {"source": "a calculated one from the Alexandria database", "space_group": "P2/m", "cell": {"a": 4.438, "b": 8.108, "c": 5.562, "beta": 98.26}, "sites": [["Tl", "1a", 0, 0, 0], ["Ac", "2l", 0.5, 0.2594, 0.5], ["Pu", "1b", 0, 0.5, 0], ["O", "2m", 0.3607, 0, 0.2585], ["O", "2n", 0.3989, 0.5, 0.215], ["O", "4o", 0.0755, 0.3064, 0.7728]]}}, "values": {"formation_energy_eV_per_atom": -2.606, "energy_above_hull_meV_per_atom": 47, "cohesive_energy_eV_per_atom": 5.53, "band_gap_eV": 1.61, "gap_is_direct": false, "least_direct_gap_eV": 1.64, "density_g_per_cm3": 8.85, "volume_Å3_per_atom": 16.12, "magnetic_order": "antiferromagnetic", "kind_of_order_is_decided_in_this_method": false, "net_moment_μB_per_formula_unit": 0.0, "formation_energy_with_spin_orbit_eV_per_atom": -2.65, "band_gap_with_spin_orbit_eV": 1.35, "dimensions_of_bonding": 3, "is_polar": false, "nearest_neighbours_Å": {"Pu–O": 1.95, "Tl–O": 1.97, "Ac–O": 2.51}, "neighbours": {"Tl": "6 O (2 at 1.97 and 4 at 2.81 Å, the nearest two 180° apart) [2 more O at 3.29 Å]", "Ac": "8 O at 2.51 to 2.76 Å [distorted AcO₈ cube]", "Pu": "6 O (2 at 1.95 and 4 at 2.06 Å) [PuO₆ octahedron, angles 81 to 99°]", "O1": "1 Tl at 1.97 Å and 2 Ac at 2.51 Å", "O2": "1 Pu at 1.95 Å and 2 Ac at 2.52 Å", "O3": "1 Pu at 2.06 Å, 2 Ac at 2.60 and 2.76 Å and 1 Tl at 2.81 Å"}, "shortest_distances_of_other_pairs_Å": {"Ac–Pu": 3.81, "Tl–Ac": 3.88, "Ac–Ac": 3.9}, "lowest_mixture_of_other_formulas": [{"formula": "Ac3PuO7", "space_group": "Cmcm", "share_of_atoms": 0.458, "formation_energy_eV_per_atom": -3.562, "structure_is_from": "Alexandria"}, {"formula": "AcPuO4", "space_group": "C2/c", "share_of_atoms": 0.25, "formation_energy_eV_per_atom": -3.421, "structure_is_from": "our own calculations"}, {"formula": "Tl2O3", "space_group": "Ia-3", "share_of_atoms": 0.208, "formation_energy_eV_per_atom": -0.783, "structure_is_from": "the Materials Project"}, {"formula": "O2", "space_group": "C2/m", "share_of_atoms": 0.083, "formation_energy_eV_per_atom": -0.028, "structure_is_from": "the Materials Project"}], "energy_above_that_mixture_meV_per_atom": 47}, "notes_on_the_results": {"notes": ["Through its 6 O, Tl shares edges with 4 Ac and 2 Pu, and corners with 4 Ac. Through its 8 O, Ac shares edges with 2 Tl, 4 Ac and 2 Pu, and corners with 2 Tl and 2 Pu. Through its 6 O, Pu shares edges with 2 Tl and 4 Ac, and corners with 4 Ac.", "The magnetic order is undecided, since the lowest states are too close to rank with confidence.", "The gap depends on the order: in r²SCAN and on the same k-points, another state, with a net moment of 1.0 μB per formula unit, has a gap that is 0.12 eV narrower."]}, "run_times": {"relaxation_and_ground_state": ["The learned potential PET-OMat, first guess at the structure, which DFT may not use (12 atoms): 8 s on 4 vCPUs (AMD EPYC).", "r²SCAN single point, 13 runs: from 12 s (12 atoms, 48 k-points, light settings) to 79 s (24 atoms, 24 k-points, spin-polarised, light settings) on 4 vCPUs (Intel Xeon), summing to 9.8 min.", "r²SCAN single point, 11 runs (spin-polarised): from 14 s (24 atoms, 24 k-points, light settings) to 82 s (24 atoms, 120 k-points) on 16 vCPUs, summing to 6.1 min.", "r²SCAN relaxation (12 atoms, 48 k-points, spin-polarised, 8 steps): 97 s on 16 vCPUs (Intel Xeon).", "r²SCAN single point with band energies, 3 runs (24 atoms, spin-polarised): from 11 s (16 k-points, bands at 10 k-points) to 54 s (120 k-points, bands at 10 k-points) on 16 vCPUs, summing to 97 s.", "r²SCAN+SOC single point with band energies, 2 runs (24 atoms, 16 k-points): 81 s (bands at 10 k-points) and 35 min (with a search for the band edges over many further k-points) on 16 vCPUs.", "Together these used 13 vCPU-hours."]}}